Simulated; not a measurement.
{"material": "CaHf₀.₅Sn₀.₅O₃/LaGaO₃ on SrTiO₃(001)", "family": "junctions of perovskite oxides", "design": {"substrate": "SrTiO3", "face": "001", "first": "CaHf0.5Sn0.5O3", "second": "LaGaO3"}, "junction": "CaHf₀.₅Sn₀.₅O₃/LaGaO₃ on SrTiO₃(001)", "structure": "perovskite", "substrate": "SrTiO₃", "face": "(001)", "method": {"program": "dft", "version": "0.2.0 for most permittivities and relaxations of superlattices", "settings": "PAW at 520 eV. Each layer is relaxed in r²SCAN as a strained bulk crystal. Its band edges are those of a dielectric-dependent hybrid, which is PBE0 with its share of exact exchange set once to the inverse of the layer's electronic permittivity in r²SCAN. r²SCAN adds the shifts from a finer k-mesh and from spin–orbit coupling. The potentials at the atoms of an r²SCAN superlattice line up the two layers, whose middles are held while the interfaces relax, and the barriers are the mean of its two interfaces'."}, "check_against_measurements": {"summary": "The barrier for holes was compared with five measured junctions (Schafranek et al., 2011; Treske et al., 2015; Baniecki et al., 2017; Kim et al., 2019; Hoffmann et al., 2026), which are too few for a verdict. Two of the five are photoemission values that their authors think 0.3 and 0.4 eV too small, and two more junctions were left out since laboratories disagree. Its mean error was 0.58 eV in a value, more than the measured values' mean size of 0.34 eV, and 0.43 eV in a change between two junctions, which beats predicting no change (0.73 eV) only through one of the five. Two barriers calculated as 1.1 eV were measured as 0.16 and 0.30 eV, and one calculated as −0.54 eV as 0.15 eV. HSE06, which hadn't been chosen beforehand, did better on the same five, with 0.37 eV in a value and 0.16 eV in a change. The barrier for electrons did worse than predicting no change, with a mean error of 1.2 eV on six junctions, whose values were derived from valence offsets and gaps, or from tunnelling fits that their authors call underestimates (Kim et al., 2017 and 2019; Cho et al., 2021). Alloys and the gaps are unchecked.", "properties": {"barrier for holes": {"bar": "missed, with too few cases, an error in a change of 0.43 eV, against a bar of 0.35 and 0.73 for predicting no change, and an error in a value of 0.58 eV, against a bar of 0.17", "least_change_taken_as_resolved": "0.75 eV"}}, "failed": {"barrier for electrons": "an error in a change of 0.83 eV, against a bar of 0.13 and 0.27 for predicting no change"}}, "warnings": "An alloy is one small ordered cell, the interfaces are undoped, and the atoms don't vibrate. Whether a layer could be grown, or would relax its strain, separate or take another structure, is untested. Each bulk layer keeps a centre of inversion, so a ferroelectric is calculated unpolarised. The superlattice's free planes can polarise. In five junctions with a titanate, barring their moves in the plane changed the r²SCAN line-up by up to 0.05 eV. Relaxed in the DFT code's r²SCAN, eleven alloys' lattice constants lay from 0.1% below to 0.8% above the interpolated ones, so an alloy's strains can be out by that much. Two B cations in equal amounts are in rock-salt order, whose gap may be far from a random alloy's. The layers share an AO plane at one interface and a BO₂ plane at the other, and the barriers are the mean of the two. Those planes leave no charge even where the cations' valences differ, so any electron gas is left out.", "definitions": "The barrier for electrons is the second layer's conduction edge less the first's, and that for holes is the first's valence edge less the second's. Of the four methods, the last is the result, and the only one that the check against measurements speaks of. The substrate only sets the lattice in the plane. Strain is positive under tension, against a lattice that in an alloy is interpolated linearly between calculated ones.", "barriers_from_the_first_layer_into_the_second_eV": {"r²SCAN": {"electrons": -0.588, "holes": -0.355}, "HSE06": {"electrons": -0.557, "holes": -0.358}, "dielectric-dependent hybrid": {"electrons": -0.714, "holes": -0.59}, "that hybrid with spin–orbit coupling": {"electrons": -0.685, "holes": -0.575}}, "calculated_alignment": "straddling (type I)", "layers": [{"material": "CaHf₀.₅Sn₀.₅O₃", "is_an_ordered_model_of_an_alloy": true, "strains_along_the_cell_vectors_in_the_plane_percent": [-1.66, -1.66], "principal_strains_in_the_plane_percent": [-1.66, -1.66], "strain_along_the_growth_percent": 1.12, "mean_bonds_A": {"Hf–O": 2.065, "Sn–O": 2.05}, "mean_B_O_B_angles_degrees": {"in the plane": 146.1, "across the plane": 147.9}, "electronic_permittivity_r2scan": 3.93, "share_of_exact_exchange": 0.254, "orbitals_of_the_edges_r2scan": {"valence": {"O 2p": 0.983}, "conduction": {"O 2s": 0.099, "O 2p": 0.124, "Hf 6s": 0.019, "Hf 5d": 0.427, "Sn 5s": 0.329}}, "gap_eV": {"r²SCAN": 5.302, "HSE06": 6.304, "dielectric-dependent hybrid": 7.081, "that hybrid with spin–orbit coupling": 7.037}, "structure_before_relaxing_A": {"symbols": ["O", "O", "O", "O", "O", "O", "O", "O", "O", "O", "O", "O", "Hf", "Sn", "Sn", "Hf", "Ca", "Ca", "Ca", "Ca"], "cell": [[5.524, 0.0, 0.0], [0.0, 5.524, 0.0], [0.0, 0.0, 8.022967]], "positions": [[1.2429, 1.5191, -0.20059], [4.0049, 1.2429, 0.20059], [1.5191, 4.2811, -0.20059], [4.2811, 4.0049, 0.20059], [0.276178, 0.0, 2.005742], [2.485822, 2.762, 2.005742], [1.2429, 1.5191, 4.212074], [4.0049, 1.2429, 3.810893], [1.5191, 4.2811, 4.212074], [4.2811, 4.0049, 3.810893], [-0.276178, 0.0, 6.017225], [3.038178, 2.762, 6.017225], [0.0, 0.0, 0.0], [2.762, 2.762, 0.0], [0.0, 0.0, 4.011484], [2.762, 2.762, 4.011484], [2.762, 0.0, 2.005742], [0.0, 2.762, 2.005742], [2.762, 0.0, 6.017225], [0.0, 2.762, 6.017225]]}, "structure_after_relaxing_A": {"symbols": ["O", "O", "O", "O", "O", "O", "O", "O", "O", "O", "O", "O", "Hf", "Sn", "Sn", "Hf", "Ca", "Ca", "Ca", "Ca"], "cell": [[5.524, 0.0, 0.0], [0.0, 5.524, 0.0], [-0.023852, 0.0, 8.031742]], "positions": [[1.071909, 1.676003, 7.594917], [3.834531, 1.092984, 0.414539], [1.665617, 4.431016, 7.617203], [4.42824, 3.847997, 0.436825], [0.539631, 0.189053, 2.010923], [2.210443, 2.951053, 2.004948], [1.060605, 1.669016, 4.43041], [3.845835, 1.085997, 3.579046], [1.654314, 4.438003, 4.452695], [4.439543, 3.854984, 3.601332], [4.960518, -0.189053, 6.020819], [3.289705, 2.572947, 6.026793], [0.0, -0.0, 0.0], [2.762, 2.762, 0.0], [-0.011926, 0.0, 4.015871], [2.750074, 2.762, 4.015871], [2.814344, -0.25766, 1.992445], [-0.06427, 2.50434, 2.023425], [2.685805, 0.25766, 6.039296], [0.040418, 3.01966, 6.008316]]}}, {"material": "LaGaO₃", "is_an_ordered_model_of_an_alloy": false, "strains_along_the_cell_vectors_in_the_plane_percent": [0.27, 0.27], "principal_strains_in_the_plane_percent": [0.27, 0.27], "strain_along_the_growth_percent": -0.28, "mean_bonds_A": {"Ga–O": 1.982}, "mean_B_O_B_angles_degrees": {"in the plane": 160.0, "across the plane": 157.4}, "electronic_permittivity_r2scan": 4.63, "share_of_exact_exchange": 0.216, "orbitals_of_the_edges_r2scan": {"valence": {"O 2p": 0.932, "La 5p": 0.015, "La 5d": 0.04, "La 4f": 0.008}, "conduction": {"O 2s": 0.251, "O 2p": 0.09, "Ga 4s": 0.512, "La 5s": 0.013, "La 6s": 0.073, "La 5d": 0.052, "La 4f": 0.009}}, "gap_eV": {"r²SCAN": 4.358, "HSE06": 5.389, "dielectric-dependent hybrid": 5.776, "that hybrid with spin–orbit coupling": 5.777}, "structure_before_relaxing_A": {"symbols": ["O", "O", "O", "O", "O", "O", "O", "O", "O", "O", "O", "O", "Ga", "Ga", "Ga", "Ga", "La", "La", "La", "La"], "cell": [[5.524, 0.0, 0.0], [0.0, 5.524, 0.0], [0.0, 0.0, 7.777301]], "positions": [[1.2429, 1.5191, -0.194455], [4.0049, 1.2429, 0.194455], [1.5191, 4.2811, -0.194455], [4.2811, 4.0049, 0.194455], [0.276168, 0.0, 1.944325], [2.485832, 2.762, 1.944325], [1.2429, 1.5191, 4.083106], [4.0049, 1.2429, 3.694196], [1.5191, 4.2811, 4.083106], [4.2811, 4.0049, 3.694196], [-0.276168, 0.0, 5.832976], [3.038168, 2.762, 5.832976], [0.0, 0.0, 0.0], [2.762, 2.762, 0.0], [0.0, 0.0, 3.888651], [2.762, 2.762, 3.888651], [2.762, 0.0, 1.944325], [0.0, 2.762, 1.944325], [2.762, 0.0, 5.832976], [0.0, 2.762, 5.832976]]}, "structure_after_relaxing_A": {"symbols": ["O", "O", "O", "O", "O", "O", "O", "O", "O", "O", "O", "O", "Ga", "Ga", "Ga", "Ga", "La", "La", "La", "La"], "cell": [[5.524, 0.0, 0.0], [0.0, 5.524, 0.0], [0.0, 0.0, 7.768151]], "positions": [[1.249102, 1.516124, 7.479342], [4.011102, 1.245876, 0.288809], [1.512898, 4.278124, 7.479342], [4.274898, 4.007876, 0.288809], [0.384251, 0.051706, 1.942038], [2.377749, 2.813706, 1.942038], [1.249102, 1.516124, 4.172884], [4.011102, 1.245876, 3.595267], [1.512898, 4.278124, 4.172884], [4.274898, 4.007876, 3.595267], [5.139749, -0.051706, 5.826113], [3.146251, 2.710294, 5.826113], [0.0, -0.0, 0.0], [2.762, 2.762, 0.0], [0.0, -0.0, 3.884075], [2.762, 2.762, 3.884075], [2.792411, -0.119571, 1.942038], [-0.030411, 2.642429, 1.942038], [2.731589, 0.119571, 5.826113], [0.030411, 2.881571, 5.826113]]}}], "superlattice": {"thicknesses_A": {"CaHf₀.₅Sn₀.₅O₃": 22.1, "LaGaO₃": 25.2}, "atoms_held": [1, 3, 6, 8, 11, 14, 17, 20, 23, 26, 29, 31, 34, 36, 39, 42, 45, 48, 51, 53, 56, 59, 63, 66, 70, 73, 76, 79, 82, 85, 89, 92, 95, 98, 102, 105, 108, 111, 115, 118], "structure_before_relaxing_A": {"symbols": ["O", "O", "O", "O", "O", "O", "O", "O", "O", "O", "O", "O", "O", "O", "O", "O", "O", "O", "O", "O", "O", "O", "O", "O", "O", "O", "O", "O", "O", "O", "O", "O", "O", "Hf", "Hf", "Hf", "Sn", "Sn", "Sn", "Sn", "Sn", "Hf", "Hf", "Hf", "Ca", "Ca", "Ca", "Ca", "Ca", "Ca", "Ca", "Ca", "Ca", "Ca", "Ca", "O", "O", "O", "O", "O", "O", "O", "O", "O", "O", "O", "O", "O", "O", "O", "O", "O", "O", "O", "O", "O", "O", "O", "O", "O", "O", "O", "O", "O", "O", "O", "O", "O", "O", "O", "O", "O", "O", "O", "Ga", "Ga", "Ga", "Ga", "Ga", "Ga", "Ga", "Ga", "Ga", "Ga", "Ga", "Ga", "Ga", "La", "La", "La", "La", "La", "La", "La", "La", "La", "La", "La", "La", "La"], "cell": [[5.524, 0.0, 0.0], [0.0, 5.524, 0.0], [-0.065593, 0.0, 47.333781]], "positions": [[1.030168, 1.676003, 46.896956], [1.071909, 1.676003, 7.594917], [1.048057, 1.676003, 15.626659], [3.810679, 1.092984, 8.446281], [3.786827, 1.092984, 16.478023], [1.623876, 4.431016, 46.919242], [1.665617, 4.431016, 7.617203], [1.641765, 4.431016, 15.648945], [4.404388, 3.847997, 8.468567], [4.380536, 3.847997, 16.500309], [0.539631, 0.189053, 2.010923], [0.515779, 0.189053, 10.042665], [0.491927, 0.189053, 18.074407], [2.210443, 2.951053, 2.004948], [2.186591, 2.951053, 10.03669], [2.162739, 2.951053, 18.068432], [1.060605, 1.669016, 4.43041], [1.036753, 1.669016, 12.462152], [1.012901, 1.669016, 20.493894], [3.845835, 1.085997, 3.579046], [3.821983, 1.085997, 11.610788], [3.798131, 1.085997, 19.64253], [1.654314, 4.438003, 4.452695], [1.630462, 4.438003, 12.484437], [1.60661, 4.438003, 20.516179], [4.439543, 3.854984, 3.601332], [4.415691, 3.854984, 11.633074], [4.391839, 3.854984, 19.664816], [4.960518, 5.334947, 6.020819], [4.936666, 5.334947, 14.052561], [3.289705, 2.572947, 6.026793], [3.265853, 2.572947, 14.058535], [3.242001, 2.572947, 22.090277], [-0.0, 0.0, 0.0], [5.500148, 0.0, 8.031742], [5.476296, 0.0, 16.063484], [2.738148, 2.762, 8.031742], [2.714296, 2.762, 16.063484], [5.512074, 0.0, 4.015871], [5.488222, 0.0, 12.047613], [5.46437, 0.0, 20.079355], [2.750074, 2.762, 4.015871], [2.726222, 2.762, 12.047613], [2.70237, 2.762, 20.079355], [2.814344, 5.26634, 1.992445], [2.790492, 5.26634, 10.024187], [2.76664, 5.26634, 18.055929], [5.45973, 2.50434, 2.023425], [5.435878, 2.50434, 10.055167], [5.412026, 2.50434, 18.086909], [2.685805, 0.25766, 6.039296], [2.661953, 0.25766, 14.071038], [0.040418, 3.01966, 6.008316], [0.016566, 3.01966, 14.040058], [-0.007286, 3.01966, 22.0718], [1.183509, 1.516124, 23.740519], [1.183509, 1.516124, 31.50867], [1.183509, 1.516124, 39.276821], [3.945509, 1.245876, 24.318137], [3.945509, 1.245876, 32.086288], [3.945509, 1.245876, 39.854439], [4.011102, 1.245876, 0.288809], [1.447305, 4.278124, 23.740519], [1.447305, 4.278124, 31.50867], [1.447305, 4.278124, 39.276821], [4.209305, 4.007876, 24.318137], [4.209305, 4.007876, 32.086288], [4.209305, 4.007876, 39.854439], [4.274898, 4.007876, 0.288809], [0.318658, 0.051706, 25.971366], [0.318658, 0.051706, 33.739517], [0.318658, 0.051706, 41.507668], [2.312156, 2.813706, 25.971366], [2.312156, 2.813706, 33.739517], [2.312156, 2.813706, 41.507668], [1.183509, 1.516124, 28.202212], [1.183509, 1.516124, 35.970363], [1.183509, 1.516124, 43.738514], [3.945509, 1.245876, 27.624595], [3.945509, 1.245876, 35.392746], [3.945509, 1.245876, 43.160897], [1.447305, 4.278124, 28.202212], [1.447305, 4.278124, 35.970363], [1.447305, 4.278124, 43.738514], [4.209305, 4.007876, 27.624595], [4.209305, 4.007876, 35.392746], [4.209305, 4.007876, 43.160897], [5.074156, 5.472294, 22.08729], [5.074156, 5.472294, 29.855441], [5.074156, 5.472294, 37.623592], [5.074156, 5.472294, 45.391743], [3.080658, 2.710294, 29.855441], [3.080658, 2.710294, 37.623592], [3.080658, 2.710294, 45.391743], [5.458407, -0.0, 24.029328], [5.458407, -0.0, 31.797479], [5.458407, -0.0, 39.56563], [2.696407, 2.762, 24.029328], [2.696407, 2.762, 31.797479], [2.696407, 2.762, 39.56563], [2.762, 2.762, 0.0], [5.458407, -0.0, 27.913403], [5.458407, -0.0, 35.681554], [5.458407, -0.0, 43.449705], [2.696407, 2.762, 27.913403], [2.696407, 2.762, 35.681554], [2.696407, 2.762, 43.449705], [2.726818, 5.404429, 25.971366], [2.726818, 5.404429, 33.739517], [2.726818, 5.404429, 41.507668], [5.427996, 2.642429, 25.971366], [5.427996, 2.642429, 33.739517], [5.427996, 2.642429, 41.507668], [2.665996, 0.119571, 22.08729], [2.665996, 0.119571, 29.855441], [2.665996, 0.119571, 37.623592], [2.665996, 0.119571, 45.391743], [-0.035182, 2.881571, 29.855441], [-0.035182, 2.881571, 37.623592], [-0.035182, 2.881571, 45.391743]]}, "structure_after_relaxing_A": {"symbols": ["O", "O", "O", "O", "O", "O", "O", "O", "O", "O", "O", "O", "O", "O", "O", "O", "O", "O", "O", "O", "O", "O", "O", "O", "O", "O", "O", "O", "O", "O", "O", "O", "O", "Hf", "Hf", "Hf", "Sn", "Sn", "Sn", "Sn", "Sn", "Hf", "Hf", "Hf", "Ca", "Ca", "Ca", "Ca", "Ca", "Ca", "Ca", "Ca", "Ca", "Ca", "Ca", "O", "O", "O", "O", "O", "O", "O", "O", "O", "O", "O", "O", "O", "O", "O", "O", "O", "O", "O", "O", "O", "O", "O", "O", "O", "O", "O", "O", "O", "O", "O", "O", "O", "O", "O", "O", "O", "O", "O", "Ga", "Ga", "Ga", "Ga", "Ga", "Ga", "Ga", "Ga", "Ga", "Ga", "Ga", "Ga", "Ga", "La", "La", "La", "La", "La", "La", "La", "La", "La", "La", "La", "La", "La"], "cell": [[5.524, 0.0, 0.0], [0.0, 5.524, 0.0], [-0.065593, 0.0, 47.333781]], "positions": [[1.136824, 1.606871, 46.997283], [1.071909, 1.676003, 7.594917], [1.047335, 1.677869, 15.61533], [3.810679, 1.092984, 8.446281], [3.787287, 1.098341, 16.48407], [1.557625, 4.318879, 47.007949], [1.665617, 4.431016, 7.617203], [1.639541, 4.43385, 15.652571], [4.404388, 3.847997, 8.468567], [4.377229, 3.85459, 16.497042], [0.53455, 0.182222, 2.064937], [0.515779, 0.189053, 10.042665], [0.488306, 0.216278, 18.065828], [2.226377, 2.934482, 2.010076], [2.186591, 2.951053, 10.03669], [2.156229, 2.937226, 18.054004], [1.055879, 1.663288, 4.452867], [1.036753, 1.669016, 12.462152], [0.992321, 1.702784, 20.521048], [3.836979, 1.07697, 3.575064], [3.821983, 1.085997, 11.610788], [3.786225, 1.081719, 19.685114], [1.637707, 4.428648, 4.469905], [1.630462, 4.438003, 12.484437], [1.658517, 4.496488, 20.399487], [4.432924, 3.859117, 3.592816], [4.415691, 3.854984, 11.633074], [4.372802, 3.882187, 19.639059], [4.943189, 5.329898, 6.035706], [4.936666, 5.334947, 14.052561], [3.292242, 2.569572, 6.028619], [3.265853, 2.572947, 14.058535], [3.15208, 2.691113, 22.085268], [-6.2e-05, -0.02049, 0.125253], [5.500148, 0.0, 8.031742], [5.473981, 0.006893, 16.055703], [2.738148, 2.762, 8.031742], [2.713168, 2.762438, 16.056298], [5.496333, 0.001846, 4.05318], [5.488222, 0.0, 12.047613], [5.477185, 0.006313, 20.057981], [2.738509, 2.759724, 4.003713], [2.726222, 2.762, 12.047613], [2.693392, 2.758475, 20.062979], [2.814137, 5.25701, 1.968067], [2.790492, 5.26634, 10.024187], [2.766954, 5.258378, 18.060164], [5.453278, 2.534262, 2.008157], [5.435878, 2.50434, 10.055167], [5.407736, 2.52133, 18.077857], [2.674544, 0.263564, 6.039134], [2.661953, 0.25766, 14.071038], [0.037576, 3.017838, 6.015902], [0.016566, 3.01966, 14.040058], [-0.042252, 2.947762, 22.284666], [1.167661, 1.524554, 23.743749], [1.183509, 1.516124, 31.50867], [1.189526, 1.515533, 39.275672], [3.933301, 1.223177, 24.329799], [3.945509, 1.245876, 32.086288], [3.95368, 1.255303, 39.84847], [3.861634, 1.153171, 0.3517], [1.462748, 4.282483, 23.785798], [1.447305, 4.278124, 31.50867], [1.444848, 4.276029, 39.27396], [4.206473, 4.010814, 24.346413], [4.209305, 4.007876, 32.086288], [4.206637, 4.017146, 39.847706], [4.347349, 3.859892, 0.365903], [0.319224, 0.05617, 25.984315], [0.318658, 0.051706, 33.739517], [0.326499, 0.052289, 41.492014], [2.32049, 2.796638, 25.983797], [2.312156, 2.813706, 33.739517], [2.316278, 2.819729, 41.502685], [1.193989, 1.507463, 28.214308], [1.183509, 1.516124, 35.970363], [1.197019, 1.510615, 43.718025], [3.954769, 1.243476, 27.644785], [3.945509, 1.245876, 35.392746], [3.967543, 1.264752, 43.137313], [1.453493, 4.273685, 28.205955], [1.447305, 4.278124, 35.970363], [1.44268, 4.279467, 43.727857], [4.216585, 4.001637, 27.63599], [4.209305, 4.007876, 35.392746], [4.206164, 4.028095, 43.137655], [5.043144, 5.348649, 22.077305], [5.07779, 5.467712, 29.861357], [5.074156, 5.472294, 37.623592], [5.076783, 5.476052, 45.372892], [3.083169, 2.710733, 29.862286], [3.080658, 2.710294, 37.623592], [3.114632, 2.689873, 45.38597], [5.461348, -0.002348, 24.040351], [5.458407, 0.0, 31.797479], [5.460365, 0.003381, 39.556592], [2.702427, 2.76511, 24.035219], [2.696407, 2.762, 31.797479], [2.699125, 2.766017, 39.561524], [2.739242, 2.745533, 0.122405], [5.463377, -0.002555, 27.921761], [5.458407, 0.0, 35.681554], [5.461453, 0.004025, 43.418818], [2.703206, 2.754778, 27.921768], [2.696407, 2.762, 35.681554], [2.70968, 2.776312, 43.449965], [2.728505, 5.393544, 26.009378], [2.726818, 5.404429, 33.739517], [2.730871, 5.414494, 41.494028], [5.437116, 2.636719, 25.967005], [5.427996, 2.642429, 33.739517], [5.436419, 2.652164, 41.488762], [2.668385, 0.148445, 22.241752], [2.670021, 0.117057, 29.862611], [2.665996, 0.119571, 37.623592], [2.667244, 0.165951, 45.359662], [-0.03369, 2.878978, 29.852757], [-0.035182, 2.881571, 37.623592], [-0.035409, 2.883872, 45.343688]]}}, "run_times": ["r²SCAN relaxation of a strained layer in the DFT code, 4 runs (20 atoms): 61 to 95 s each on 16 vCPUs (AMD EPYC, Intel Xeon).", "r²SCAN bands and permittivity of a strained layer in the DFT code, 2 runs (20 atoms): 66 to 72 s each on 16 vCPUs (AMD EPYC).", "r²SCAN, HSE06, dielectric-dependent hybrid and spin–orbit levels of a strained layer in the DFT code, 2 runs (20 atoms): 107 to 134 s each on 16 vCPUs (AMD EPYC).", "r²SCAN relaxation of the superlattice (120 atoms): 479 s on 16 vCPUs (Intel Xeon)."]}